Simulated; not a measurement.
{"material": "amorphous Ti₀.₆Al₀.₄O₁.₈ on monolayer MoS₂", "family": "amorphous insulators on monolayer channels", "design": {"channel": "MoS2", "host": "Ti", "guest": "Al", "share": 0.4, "nitrogen": 0}, "what": "one periodic stack of amorphous Ti₀.₆Al₀.₄O₁.₈ and monolayer MoS₂, with two interfaces", "formula": "Al18Mo12Ti27H8O85S24", "method": "A stack is periodic, with one perfect trigonal prismatic sheet of 12 formula units between the two faces of a film of the insulator. The film was melted and quenched alone by the learned potential PET-MAD, with every mass set to 25 u, and four hydrogens on each face, which extra anions balance (two H₂O in an oxide). Restraints kept it within 21 Å, the anions apart, and each hydrogen on an anion near its face. That potential, with D3's dispersion, laid the sheet on the film and set the stack's height. Then r²SCAN+rVV10 relaxed its atoms for up to about eight steps at Γ, and r²SCAN at one other k-point lined up the sheet and the film's middle by the potentials at their atoms. The insulator's edges are medians over 6 cells of the glass alone, which PET-MAD quenched and r²SCAN relaxed. They are from PBE0 with 1/ε∞ of exact exchange, in one snapshot of PET-MAD's zero-point and 300 K vibrations. The sheet is cut from the 2H crystal, as r²SCAN+rVV10 relaxes that. Its edges are the free sheet's in HSE06, each moved as spin–orbit coupling moves r²SCAN's. The code is our DFT code, but for the crystal, the spin–orbit shifts and the glass's ε∞, which are VASP's.", "check_against_measurements": {"summary": "This method failed its check, against 20 barriers for holes by photoemission on MoS₂ and WS₂ of one or more layers. A change of insulator was 1.31 eV off (root mean square), where 0.5 was allowed and predicting no change gives 1.28. The values were 1.0 eV off, and the worst, one each of TiO₂ and ZnO, 2.5 eV. Three changes of channel on silica were 0.95 eV off, against 0.57. Six conduction edges by internal photoemission were from 0.4 eV too low to 1.4 eV too high. These figures are from before hydrogen was tethered to the anions in the melt. The channel's gap, which the barrier for electrons subtracts, is unchecked, as are the density, the permittivity and the bonds.", "properties": {}}, "caveats": ["The barriers rest on the dipoles of the film's faces, which the potential and the assumed amount of hydrogen set, and the standard errors leave that out. The potential feels no long-range field, and nothing keeps a film unpolarised. So a stack's barriers are for the film's middle, between faces whose own can differ by 2 eV. An insulator that is grown on a sheet may meet it quite differently, and its screening of the sheet's gap isn't included.", "A stack has a gap if r²SCAN gives it over 0.3 eV at its one k-point. The others are averaged in, and the mean is unsound if they are the majority.", "By our own rule, a cell is partly crystallised if its cations' strongest Bragg peak is over half a perfect crystal's. Glassy ones have 0.15 to 0.4 of it, and some lie between.", "The hybrid's gaps of these glasses can miss those of real films by about 2 eV either way. Silica's is 9.9 eV against a measured 8.9 (Afanas'ev and Stesmans, 2000).", "The quick quench leaves defects in some films, such as molecules of water, or silicon with under four anions."], "against_photoemission": "This very pair wasn't compared. In the check's TiO₂ on monolayer MoS₂, the barrier for holes is within 0.1 eV of one group's measured value. In the check's TiO₂ on multilayer MoS₂, the barrier for holes is 2.49 eV above one group's measured value. Those two groups' measurements conflict by about 2.5 eV, once the calculated change with thickness is allowed for. This design may miss by another amount.", "this_stack": {"electron_barrier_ev": 0.893, "hole_barrier_ev": 2.365, "r2scan_gap_at_one_k_point_ev": 1.822}, "mean_of_all_stacks": {"electron_barrier_ev": 0.74, "hole_barrier_ev": 2.517, "percent_with_a_gap": 100.0}, "partly_crystallised": false, "strongest_bragg_peak_of_the_cations": 0.205, "closest_pair_across_without_hydrogen": {"atoms": "S–O", "angstrom": 2.9}, "hydrogens_on_no_anion": 0, "quench_ps": 14.1, "structure_from_learned_potential": {"lattice_angstrom": [[11.0, 0.0, 0.0], [-5.5, 9.526, 0.0], [0.0, 0.0, 25.024]], "sites_fractional": [["Mo", 0.1602, 0.6593, 0.0534], ["S", 0.828, 0.3274, 0.9912], ["S", 0.827, 0.3252, 0.1157], ["Mo", 0.3275, 0.9933, 0.0529], ["S", 0.9912, 0.6571, 0.9923], ["S", 0.9933, 0.6594, 0.1158], ["Mo", 0.1597, 0.1592, 0.0533], ["S", 0.8267, 0.826, 0.9912], ["S", 0.827, 0.827, 0.1154], ["Mo", 0.3269, 0.4928, 0.0535], ["S", 0.9932, 0.1596, 0.9912], ["S", 0.993, 0.1595, 0.1154], ["Mo", 0.4943, 0.8266, 0.0534], ["S", 0.1604, 0.4929, 0.9913], ["S", 0.1602, 0.4928, 0.1154], ["Mo", 0.4944, 0.3267, 0.0532], ["S", 0.1598, 0.9926, 0.9911], ["S", 0.16, 0.9928, 0.1149], ["Mo", 0.6602, 0.6593, 0.0536], ["S", 0.3266, 0.3261, 0.9914], ["S", 0.3273, 0.3262, 0.1156], ["Mo", 0.8264, 0.9929, 0.0531], ["S", 0.4936, 0.6596, 0.9914], ["S", 0.4933, 0.6598, 0.1156], ["Mo", 0.6615, 0.16, 0.0528], ["S", 0.3281, 0.8263, 0.9914], ["S", 0.3277, 0.8274, 0.1152], ["Mo", 0.8266, 0.4916, 0.0542], ["S", 0.4943, 0.1602, 0.9907], ["S", 0.4955, 0.1608, 0.1143], ["Mo", 0.9931, 0.8255, 0.0533], ["S", 0.6623, 0.4934, 0.9918], ["S", 0.6599, 0.4928, 0.116], ["Mo", 0.9934, 0.3262, 0.0533], ["S", 0.6602, 0.9925, 0.991], ["S", 0.6605, 0.9937, 0.1152], ["Ti", 0.2172, 0.1303, 0.7924], ["O", 0.8484, 0.5053, 0.7356], ["O", 0.8421, 0.2126, 0.3907], ["Al", 0.6459, 0.9385, 0.4115], ["O", 0.8317, 0.9898, 0.7171], ["Ti", 0.5554, 0.8389, 0.8038], ["O", 0.6122, 0.5954, 0.3601], ["O", 0.0978, 0.843, 0.3261], ["Ti", 0.0262, 0.3028, 0.7822], ["O", 0.2968, 0.5506, 0.5243], ["Ti", 0.701, 0.8948, 0.518], ["O", 0.7163, 0.384, 0.3721], ["O", 0.9456, 0.6108, 0.6472], ["Al", 0.7204, 0.7249, 0.4089], ["Ti", 0.9473, 0.2932, 0.6], ["O", 0.5947, 0.5246, 0.7686], ["O", 0.3235, 0.0013, 0.5212], ["O", 0.05, 0.7618, 0.4708], ["O", 0.8619, 0.1947, 0.6616], ["Ti", 0.2133, 0.0283, 0.6792], ["O", 0.0449, 0.1946, 0.6054], ["Ti", 0.7047, 0.1151, 0.7145], ["O", 0.3627, 0.7913, 0.4789], ["Ti", 0.3916, 0.6555, 0.4666], ["O", 0.2221, 0.1511, 0.2852], ["Ti", 0.5702, 0.4766, 0.5038], ["Ti", 0.9935, 0.1254, 0.6765], ["Al", 0.2373, 0.6113, 0.5766], ["Al", 0.8178, 0.3983, 0.5206], ["O", 0.8057, 0.3629, 0.5984], ["Al", 0.9002, 0.4134, 0.3871], ["Al", 0.8903, 0.727, 0.4994], ["O", 0.8531, 0.7854, 0.7493], ["O", 0.5113, 0.4652, 0.8798], ["Ti", 0.536, 0.8119, 0.6309], ["O", 0.9788, 0.8228, 0.5646], ["Al", 0.3724, 0.3164, 0.2983], ["Al", 0.9428, 0.9676, 0.42], ["O", 0.6076, 0.6136, 0.5536], ["O", 0.3082, 0.1091, 0.6192], ["O", 0.4786, 0.3572, 0.567], ["O", 0.3437, 0.0452, 0.2135], ["O", 0.3224, 0.5441, 0.7515], ["Ti", 0.9912, 0.9974, 0.5704], ["O", 0.5443, 0.8334, 0.5591], ["Ti", 0.9052, 0.9481, 0.79], ["O", 0.8809, 0.2592, 0.532], ["O", 0.2462, 0.8637, 0.413], ["O", 0.3465, 0.6761, 0.6358], ["Ti", 0.405, 0.4715, 0.3852], ["Al", 0.4008, 0.9541, 0.3777], ["O", 0.7773, 0.9114, 0.3873], ["Al", 0.0222, 0.2433, 0.3793], ["Al", 0.2205, 0.5312, 0.3318], ["Al", 0.23, 0.8349, 0.4888], ["Al", 0.7247, 0.794, 0.7105], ["O", 0.1017, 0.3145, 0.7106], ["O", 0.8704, 0.5733, 0.5381], ["O", 0.329, 0.5937, 0.3924], ["O", 0.7487, 0.9136, 0.8248], ["O", 0.1552, 0.8462, 0.6861], ["O", 0.0082, 0.1049, 0.3383], ["O", 0.6356, 0.7199, 0.6498], ["O", 0.5135, 0.1102, 0.4154], ["O", 0.7106, 0.0361, 0.4737], ["Al", 0.1664, 0.8674, 0.8356], ["Ti", 0.6733, 0.4832, 0.319], ["O", 0.8728, 0.8899, 0.4898], ["O", 0.358, 0.7881, 0.8151], ["Ti", 0.712, 0.4565, 0.7889], ["O", 0.5926, 0.9716, 0.6647], ["Ti", 0.2372, 0.9807, 0.275], ["O", 0.159, 0.126, 0.529], ["O", 0.4464, 0.322, 0.3655], ["Al", 0.0617, 0.7823, 0.3983], ["Ti", 0.338, 0.1529, 0.548], ["Ti", 0.216, 0.6313, 0.7871], ["O", 0.1127, 0.8031, 0.2333], ["O", 0.6486, 0.3503, 0.4884], ["O", 0.2145, 0.3154, 0.4012], ["O", 0.993, 0.154, 0.4471], ["O", 0.3119, 0.3121, 0.8074], ["O", 0.1032, 0.7271, 0.7875], ["O", 0.0327, 0.1525, 0.8079], ["O", 0.3472, 0.1152, 0.7352], ["O", 0.3621, 0.4476, 0.6515], ["O", 0.7885, 0.528, 0.854], ["O", 0.8153, 0.9719, 0.5765], ["O", 0.5674, 0.0222, 0.7726], ["Ti", 0.0319, 0.6748, 0.7158], ["Ti", 0.0346, 0.6667, 0.2971], ["O", 0.8366, 0.5651, 0.2833], ["O", 0.3215, 0.4461, 0.311], ["O", 0.511, 0.8896, 0.3696], ["O", 0.1063, 0.4691, 0.8227], ["Ti", 0.1999, 0.1884, 0.4542], ["O", 0.0609, 0.9468, 0.8236], ["O", 0.5917, 0.2801, 0.8021], ["Al", 0.8634, 0.2106, 0.4626], ["O", 0.114, 0.088, 0.727], ["O", 0.7268, 0.6166, 0.4636], ["O", 0.5729, 0.7776, 0.7421], ["O", 0.9052, 0.7941, 0.3975], ["O", 0.1676, 0.717, 0.5577], ["O", 0.8498, 0.2323, 0.7675], ["Ti", 0.5514, 0.2774, 0.4208], ["O", 0.6642, 0.2464, 0.6957], ["O", 0.4554, 0.5018, 0.4557], ["O", 0.8998, 0.3972, 0.4578], ["O", 0.9935, 0.6033, 0.3704], ["Ti", 0.5305, 0.5069, 0.6155], ["O", 0.3899, 0.25, 0.471], ["O", 0.4885, 0.6623, 0.8393], ["O", 0.376, 0.0164, 0.3164], ["O", 0.1087, 0.4643, 0.6152], ["Al", 0.0046, 0.6829, 0.5836], ["O", 0.1302, 0.7848, 0.8965], ["O", 0.1298, 0.0303, 0.421], ["Ti", 0.2427, 0.4933, 0.6816], ["O", 0.6458, 0.475, 0.6557], ["O", 0.0268, 0.9855, 0.643], ["O", 0.3184, 0.0376, 0.8273], ["Ti", 0.4423, 0.5075, 0.8007], ["O", 0.0533, 0.4062, 0.3547], ["O", 0.5389, 0.3903, 0.2694], ["O", 0.1391, 0.5915, 0.7148], ["Ti", 0.7721, 0.4223, 0.6625], ["O", 0.5968, 0.7717, 0.4542], ["Al", 0.4676, 0.1081, 0.7832], ["O", 0.1751, 0.6263, 0.2891], ["H", 0.9149, 0.0425, 0.325], ["H", 0.1328, 0.1312, 0.3063], ["H", 0.4437, 0.0906, 0.2181], ["H", 0.1578, 0.788, 0.2032], ["H", 0.6031, 0.4718, 0.8815], ["H", 0.8769, 0.6088, 0.8639], ["H", 0.1619, 0.7194, 0.9029], ["H", 0.5269, 0.5504, 0.8973]]}, "structure_after_r2scan": {"lattice_angstrom": [[11.0, 0.0, 0.0], [-5.5, 9.526, 0.0], [0.0, 0.0, 25.024]], "sites_fractional": [["Mo", 0.1585, 0.6156, 0.0501], ["S", 0.8263, 0.2834, 0.9871], ["S", 0.8246, 0.2809, 0.1122], ["Mo", 0.325, 0.9499, 0.0494], ["S", 0.9901, 0.6134, 0.9882], ["S", 0.9919, 0.6161, 0.1125], ["Mo", 0.1587, 0.1165, 0.0502], ["S", 0.8253, 0.782, 0.9868], ["S", 0.8257, 0.7829, 0.112], ["Mo", 0.3253, 0.4489, 0.0501], ["S", 0.9925, 0.1163, 0.9873], ["S", 0.991, 0.1154, 0.1122], ["Mo", 0.4922, 0.783, 0.0498], ["S", 0.159, 0.4493, 0.9875], ["S", 0.1585, 0.4489, 0.1124], ["Mo", 0.492, 0.2827, 0.0497], ["S", 0.1582, 0.9513, 0.9876], ["S", 0.1576, 0.9486, 0.1116], ["Mo", 0.6592, 0.6159, 0.0498], ["S", 0.3249, 0.2824, 0.9874], ["S", 0.3259, 0.2826, 0.1127], ["Mo", 0.8253, 0.9488, 0.0493], ["S", 0.492, 0.6159, 0.9878], ["S", 0.4925, 0.6163, 0.1123], ["Mo", 0.6593, 0.1158, 0.0488], ["S", 0.3253, 0.7824, 0.9877], ["S", 0.3254, 0.7839, 0.1123], ["Mo", 0.8249, 0.4482, 0.0504], ["S", 0.4917, 0.1164, 0.9866], ["S", 0.4939, 0.1161, 0.111], ["Mo", 0.9918, 0.7825, 0.0493], ["S", 0.6597, 0.4489, 0.9878], ["S", 0.6581, 0.449, 0.1125], ["Mo", 0.992, 0.2826, 0.0498], ["S", 0.6585, 0.9484, 0.9867], ["S", 0.6592, 0.9497, 0.1117], ["Ti", 0.2168, 0.142, 0.7938], ["O", 0.847, 0.5157, 0.7362], ["O", 0.8474, 0.2325, 0.3915], ["Al", 0.6349, 0.9386, 0.4131], ["O", 0.8307, 0.0032, 0.7194], ["Ti", 0.5546, 0.8495, 0.8068], ["O", 0.6127, 0.604, 0.3622], ["O", 0.0999, 0.8565, 0.3257], ["Ti", 0.0284, 0.3139, 0.7837], ["O", 0.2968, 0.5575, 0.5283], ["Ti", 0.7057, 0.909, 0.518], ["O", 0.7196, 0.3989, 0.3746], ["O", 0.9412, 0.6217, 0.648], ["Al", 0.7241, 0.7385, 0.4088], ["Ti", 0.946, 0.3013, 0.6006], ["O", 0.5957, 0.54, 0.769], ["O", 0.324, 0.0083, 0.5239], ["O", 0.0505, 0.7761, 0.4708], ["O", 0.8626, 0.2046, 0.6622], ["Ti", 0.2128, 0.0384, 0.6803], ["O", 0.0489, 0.2071, 0.6071], ["Ti", 0.7056, 0.1239, 0.7165], ["O", 0.3566, 0.795, 0.4799], ["Ti", 0.3917, 0.6622, 0.471], ["O", 0.2234, 0.1615, 0.2901], ["Ti", 0.5812, 0.4939, 0.5055], ["Ti", 0.9939, 0.1364, 0.6782], ["Al", 0.233, 0.6203, 0.5787], ["Al", 0.8201, 0.4112, 0.5218], ["O", 0.8071, 0.3761, 0.5989], ["Al", 0.9049, 0.4295, 0.3889], ["Al", 0.8927, 0.7432, 0.5], ["O", 0.853, 0.7989, 0.75], ["O", 0.5142, 0.4722, 0.8782], ["Ti", 0.534, 0.8216, 0.6309], ["O", 0.9785, 0.8361, 0.5655], ["Al", 0.3751, 0.3268, 0.3011], ["Al", 0.9431, 0.9851, 0.4145], ["O", 0.6155, 0.628, 0.5559], ["O", 0.3065, 0.1234, 0.6204], ["O", 0.4787, 0.3701, 0.5671], ["O", 0.3306, 0.0712, 0.21], ["O", 0.3224, 0.5575, 0.7519], ["Ti", 0.9944, 0.0126, 0.572], ["O", 0.5467, 0.8414, 0.5591], ["Ti", 0.9052, 0.9579, 0.7923], ["O", 0.8754, 0.2657, 0.5328], ["O", 0.2492, 0.881, 0.4131], ["O", 0.344, 0.6872, 0.6371], ["Ti", 0.4108, 0.4855, 0.3874], ["Al", 0.4007, 0.9658, 0.3755], ["O", 0.7693, 0.9187, 0.3877], ["Al", 0.0269, 0.2608, 0.3823], ["Al", 0.2277, 0.5464, 0.3339], ["Al", 0.2298, 0.8464, 0.4883], ["Al", 0.7233, 0.8086, 0.7121], ["O", 0.1024, 0.3248, 0.7125], ["O", 0.8673, 0.5864, 0.5386], ["O", 0.3324, 0.603, 0.3957], ["O", 0.7485, 0.9247, 0.8266], ["O", 0.1556, 0.8557, 0.6847], ["O", 0.0016, 0.1087, 0.3453], ["O", 0.6343, 0.7328, 0.6516], ["O", 0.5166, 0.121, 0.4135], ["O", 0.7073, 0.0456, 0.4728], ["Al", 0.1688, 0.878, 0.836], ["Ti", 0.6785, 0.4941, 0.3204], ["O", 0.871, 0.9019, 0.4889], ["O", 0.356, 0.802, 0.8149], ["Ti", 0.7123, 0.4713, 0.7894], ["O", 0.5955, 0.9804, 0.666], ["Ti", 0.2382, 0.9912, 0.2732], ["O", 0.1609, 0.1365, 0.5303], ["O", 0.4465, 0.3312, 0.3683], ["Al", 0.0644, 0.7999, 0.3983], ["Ti", 0.3402, 0.1627, 0.5486], ["Ti", 0.215, 0.6438, 0.7873], ["O", 0.1159, 0.8118, 0.2335], ["O", 0.6498, 0.3606, 0.4898], ["O", 0.2162, 0.3261, 0.4033], ["O", 0.9923, 0.1662, 0.4484], ["O", 0.3112, 0.3262, 0.8065], ["O", 0.1024, 0.7403, 0.7864], ["O", 0.0338, 0.1619, 0.809], ["O", 0.3466, 0.1246, 0.7364], ["O", 0.362, 0.4596, 0.652], ["O", 0.7893, 0.5477, 0.854], ["O", 0.8191, 0.9902, 0.5764], ["O", 0.5693, 0.0351, 0.7744], ["Ti", 0.031, 0.6862, 0.7158], ["Ti", 0.0396, 0.6795, 0.2981], ["O", 0.8406, 0.5758, 0.2847], ["O", 0.3269, 0.4586, 0.3139], ["O", 0.5036, 0.8927, 0.3698], ["O", 0.1078, 0.4814, 0.823], ["Ti", 0.1995, 0.197, 0.4552], ["O", 0.0626, 0.9573, 0.8248], ["O", 0.5933, 0.2937, 0.8019], ["Al", 0.8614, 0.2214, 0.4631], ["O", 0.1143, 0.0978, 0.7282], ["O", 0.7313, 0.6319, 0.4635], ["O", 0.5715, 0.7877, 0.7452], ["O", 0.9069, 0.8094, 0.3954], ["O", 0.1627, 0.7241, 0.5587], ["O", 0.8528, 0.2454, 0.7681], ["Ti", 0.55, 0.2866, 0.4221], ["O", 0.6657, 0.255, 0.6962], ["O", 0.4572, 0.5071, 0.4589], ["O", 0.9058, 0.4132, 0.4599], ["O", 0.9979, 0.6191, 0.3719], ["Ti", 0.5297, 0.5163, 0.6164], ["O", 0.3868, 0.2499, 0.4715], ["O", 0.484, 0.6731, 0.8417], ["O", 0.3801, 0.025, 0.3125], ["O", 0.1055, 0.4724, 0.6168], ["Al", 0.0016, 0.6941, 0.5846], ["O", 0.1249, 0.782, 0.8939], ["O", 0.1285, 0.04, 0.4213], ["Ti", 0.2431, 0.505, 0.6831], ["O", 0.6414, 0.481, 0.6575], ["O", 0.0231, 0.9944, 0.6451], ["O", 0.3195, 0.0496, 0.8286], ["Ti", 0.4437, 0.5212, 0.8019], ["O", 0.0603, 0.4226, 0.3564], ["O", 0.5412, 0.3974, 0.2723], ["O", 0.1375, 0.6016, 0.7151], ["Ti", 0.7707, 0.4314, 0.6635], ["O", 0.5943, 0.7796, 0.4561], ["Al", 0.4688, 0.1207, 0.7845], ["O", 0.1833, 0.6431, 0.2918], ["H", 0.9142, 0.0619, 0.3258], ["H", 0.1379, 0.1404, 0.3118], ["H", 0.4317, 0.1246, 0.2107], ["H", 0.1561, 0.7947, 0.2021], ["H", 0.6122, 0.4942, 0.8811], ["H", 0.8843, 0.6127, 0.8656], ["H", 0.1727, 0.7324, 0.9036], ["H", 0.5092, 0.539, 0.9024]]}, "definitions": "The barrier for holes is the channel's valence edge less the insulator's, and that for electrons is the insulator's conduction edge less the channel's. By our own rule, the glass's valence edge passes over one filled level for every 20 anions, which in oxides usually puts it 0.2 to 0.7 eV under the highest, and with nitrogen can put it further. Its conduction edge passes over up to as many empty levels that are spread over fewer than ten atoms.", "run_times": ["r²SCAN and HSE06 on the channel in our DFT code, 2 runs (3 to 12 atoms): 8 to 30 s each on 16 vCPUs (AMD EPYC, Intel Xeon).", "melt, quench and vibrations of the glass with PET-MAD, 6 runs (112 atoms): 2,667 to 2,996 s each on 4 vCPUs (AMD EPYC).", "r²SCAN relaxation of the glass in our DFT code, 6 runs (112 atoms): 187 to 575 s each on 16 vCPUs (AMD EPYC, Intel Xeon).", "levels of the glass in our DFT code, once with HSE06 and twice with dielectric-dependent PBE0, 6 runs (112 atoms): 313 to 1,207 s each on 16 vCPUs (AMD EPYC, Intel Xeon).", "melt and quench of the film with PET-MAD, 16 runs (138 atoms): 1,746 to 2,521 s each on 4 vCPUs (AMD EPYC).", "relaxation of the sheet on the film with PET-MAD and D3, 16 runs (174 atoms): 382 to 803 s each on 4 vCPUs (AMD EPYC).", "r²SCAN+rVV10 relaxation of the stack in our DFT code, 16 runs (174 atoms): 87 to 188 s each on 16 vCPUs (AMD EPYC, Intel Xeon)."]}